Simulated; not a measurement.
{"formula": "Na6Si3OS8", "space_group": "P2_1/c", "property": "the band gap in LAK, TASK, mTASK or HLE17, semilocal stand-ins for a hybrid", "method": {"name": "a meta-GGA made for gaps, starting from the crystal as relaxed in r²SCAN", "program": "VASP 6.6.1", "settings": {"functional": "LAK"}, "run_in": "LAK", "in_general": "Each meta-GGA is self-consistent on the ground state's structure and magnetic order, without spin–orbit coupling. Against measured gaps, our mean signed errors for s–p semiconductors and for insulators over 4.5 eV were: TASK +0.1 and −0.5 eV, mTASK +0.4 and +0.5, LAK −0.2 and −2.4, HLE17 −0.3 and −1.7, and r²SCAN −0.6 and −2.5. All were low for oxides with empty d shells, and TASK averaged −0.7 in oxides and fluorides. VASP gives the levels, and our own scripts find the band edges. Any check in GPAW calls Libxc through a wrapper of our own for LAK and HLE17, and makes some of its PAW files afresh."}, "values": {"band_gap_in_LAK_in_eV": 4.27, "excess_of_the_least_direct_gap_over_the_band_gap_in_LAK_in_eV": 0.08}, "structure": {"cell": {"a": 6.798, "b": 14.33, "c": 17.489, "beta": 112.23}, "sites": [["Na", "4e", 0.0105, 0.0744, 0.0888], ["Na", "4e", 0.0712, 0.6521, 0.8626], ["Na", "4e", 0.1024, 0.1861, 0.3256], ["Na", "4e", 0.2739, 0.0622, 0.5277], ["Na", "4e", 0.3485, 0.5011, 0.2919], ["Na", "4e", 0.4592, 0.1726, 0.9869], ["Si", "4e", 0.1911, 0.6462, 0.6509], ["Si", "4e", 0.3043, 0.643, 0.1246], ["Si", "4e", 0.4884, 0.2321, 0.1754], ["O", "4e", 0.1874, 0.7417, 0.1295], ["S", "4e", 0.0869, 0.5381, 0.1229], ["S", "4e", 0.1026, 0.1164, 0.843], ["S", "4e", 0.2092, 0.2464, 0.072], ["S", "4e", 0.2464, 0.6757, 0.3417], ["S", "4e", 0.2863, 0.5622, 0.574], ["S", "4e", 0.4116, 0.141, 0.2603], ["S", "4e", 0.4179, 0.6357, 0.0301], ["S", "4e", 0.4365, 0.6289, 0.775]], "relaxed_in": "r²SCAN", "starting_structure": "a measured one from the Crystallography Open Database"}, "notes_on_the_results": {"notes": ["Band gap in LAK, by VASP, on the structure that r²SCAN gave: 4.27 eV, indirect, from the zone-boundary point k = (0.5, 0, 0) to Γ. The least direct gap is 4.35 eV, at the zone-boundary point k = (0.5, 0, 0). Here k is in the reciprocal axes of the conventional cell.", "Band gap in r²SCAN itself, by our DFT code in the ground state: 4.09 eV, indirect, from the zone-boundary point k = (0.5, 0, 0) to Γ."]}, "run_times": {"this_calculation": ["VASP, LAK ground state and band-edge search (72 atoms, 8 k-points): 3.6 h on 16 vCPUs (Intel Xeon)."]}}